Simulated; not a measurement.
{"material": "amorphous Zr₃₆Hf₂₆Nb₂₃Y₁₅ oxide", "nominal_atomic_percent": {"Hf": 8.55, "Nb": 7.57, "O": 67.11, "Y": 4.93, "Zr": 11.84}, "how_its_cells_were_made": "The learned potential PET-MAD-S 1.6 cooled 6 melts of about 99 atoms (starting temperature 4200 to 4400 K) at 92 to 290 K/ps, with its pressure corrected to DFT's, to 45% of their starting temperature, and then to 300 K in a few ps. VASP, in r²SCAN+rVV10 without spin, then relaxed each glass's atoms and volume at 0 K. Springs kept the hot anions from pairing. So fast a quench leaves more disorder than a real glass has, and the composition may really crystallise or unmix.", "cell": "Number 5 of 6. One cell's values scatter about the glass's.", "atoms_in_the_cell": {"Hf": 9, "Nb": 7, "O": 67, "Y": 5, "Zr": 12}, "structure": {"method": "A learned potential's quench, last relaxed in r²SCAN+rVV10 by our DFT code.", "cubic_cell_side_angstrom": 10.534, "positions_angstrom": {"Hf": [[2.17, 1.32, 8.28], [10.22, 3.33, 8.74], [6.56, 7.34, 9.01], [10.19, 4.18, 2.54], [5.93, 6.07, 4.45], [3.0, 6.79, 7.05], [4.85, 7.76, 1.94], [1.2, 1.95, 1.0], [8.15, 1.11, 6.33]], "Nb": [[0.56, 1.96, 5.11], [8.34, 1.73, 0.47], [8.66, 8.42, 6.67], [6.96, 2.78, 3.16], [3.53, 9.09, 8.98], [2.58, 4.05, 6.23], [6.13, 10.02, 10.51]], "O": [[2.13, 6.68, 1.3], [0.17, 8.69, 7.62], [9.9, 3.01, 0.62], [4.99, 6.45, 0.3], [2.41, 2.72, 9.87], [1.34, 10.53, 4.24], [0.12, 5.92, 3.4], [8.79, 5.34, 1.57], [7.97, 6.29, 4.55], [10.45, 8.22, 10.44], [8.84, 10.28, 7.58], [0.27, 2.01, 2.92], [9.51, 0.88, 4.72], [3.89, 0.58, 9.3], [4.46, 3.9, 5.16], [3.2, 1.95, 1.73], [5.31, 3.57, 9.22], [8.46, 3.66, 3.83], [9.87, 0.5, 0.93], [1.61, 0.01, 1.6], [7.28, 3.26, 1.27], [4.61, 7.5, 8.28], [2.07, 7.65, 5.29], [5.69, 9.53, 8.73], [8.38, 9.31, 2.88], [0.4, 8.44, 2.57], [9.81, 8.85, 5.12], [1.74, 9.85, 9.41], [6.93, 7.52, 6.96], [6.99, 4.58, 6.22], [5.03, 2.14, 3.39], [9.52, 6.71, 6.55], [0.13, 3.78, 4.87], [5.79, 8.24, 4.03], [6.47, 1.98, 7.12], [0.72, 4.84, 9.55], [0.26, 1.36, 9.25], [1.1, 0.69, 6.64], [2.28, 7.27, 9.02], [3.54, 2.2, 7.04], [4.58, 6.77, 5.78], [3.65, 4.91, 7.52], [4.68, 0.07, 4.98], [6.8, 8.31, 0.32], [6.62, 6.71, 2.35], [9.04, 4.75, 7.93], [5.97, 4.44, 3.13], [5.45, 9.91, 1.97], [4.11, 6.13, 3.08], [1.25, 3.05, 7.34], [2.41, 4.95, 4.44], [7.98, 10.5, 10.09], [7.34, 9.7, 5.66], [9.38, 2.6, 6.7], [7.1, 5.51, 9.52], [8.53, 8.04, 8.74], [1.63, 3.98, 1.82], [2.45, 2.35, 4.64], [4.44, 4.1, 1.11], [3.91, 8.82, 0.29], [6.15, 1.36, 0.26], [6.95, 1.5, 4.68], [1.41, 5.57, 6.78], [3.1, 8.56, 2.77], [7.72, 1.14, 2.31], [8.22, 2.59, 9.25], [3.09, 9.21, 7.07]], "Y": [[2.77, 5.25, 10.36], [8.93, 7.17, 2.75], [5.27, 8.81, 6.19], [10.45, 6.63, 8.64], [3.33, 0.25, 3.15]], "Zr": [[6.48, 5.2, 1.02], [2.04, 6.74, 3.46], [10.21, 10.35, 2.94], [4.39, 2.37, 10.48], [1.09, 9.29, 5.88], [6.76, 10.09, 3.63], [9.95, 9.82, 9.32], [8.97, 4.91, 5.76], [1.66, 8.6, 0.89], [4.98, 2.0, 5.66], [3.65, 3.79, 3.07], [6.95, 3.84, 8.14]]}}, "density": {"method": "The volume that VASP's r²SCAN+rVV10 gave after the learned potential's quench.", "known_error": "It was 4% from the measured density (root mean square) in 45 oxide glasses and dense films.", "g_per_cm3": 6.92}, "thermal_conductivity": {"method": "Calculated by the harmonic theory of Allen and Feldman, in r²SCAN+rVV10 without spin, by our plane-wave PAW DFT code. That relaxed the cell's atoms again at its volume, to 0.003 eV/Å, and found its force constants by perturbation theory, at 500 eV and Γ. They were interpolated to 4×4×4 wavevectors, with the long-ranged forces of the Born charges. A mode's diffusivity sums its couplings to the others by the heat flux, and we gave that sum's delta function a Gaussian's standard deviation of 1.2 meV, which is four spacings of the lower half of the modes. The modes have Bose–Einstein statistics, and the structure is frozen at every temperature. Anharmonicity, the long free paths of sound waves, any electrons' heat and a film's interfaces are left out.", "known_error": "It usually reads low, and it failed its check on films. For about 55 bulk oxide glasses at room temperature, it gave a median 0.8 of the measured value, and 0.65 to 1.1 for eight in ten. About a quarter of those were measured as diffusivities, which we multiplied by our own heat capacities. For 19 oxide and nitride films the median was 0.8 too, but that range was 0.5 to 1.6, and it predicted the changes between one laboratory's films no better than assuming none. In–Zn and In–Ga–Zn oxides read 0.45 to 0.75, and no oxide of Hf or Zr could be checked. Other temperatures are nearly unchecked, and the cold values can be much lower still, as Si₃N₄'s was at 100 K.", "cautions": ["Some of these results are doubtful; see the notes after them."], "at_300_k_w_per_m_k": 1.01, "along_x_y_and_z_at_300_k_w_per_m_k": [1.0, 1.08, 0.935], "by_temperature_w_per_m_k": {"100 K": 0.466, "150 K": 0.67, "200 K": 0.821, "250 K": 0.929, "300 K": 1.01, "400 K": 1.1, "500 K": 1.15, "600 K": 1.18}, "notes_on_the_results": {"cautions": ["In this cell, the Bragg reflections are near or over our limit for a glass, so there may be some crystalline order.", "In this cell, some interpolated modes away from Γ are imaginary, and are left out."]}}, "dielectric_response": {"method": "Perturbation theory in r²SCAN+rVV10 by our DFT code, on a shifted 2×2×2 mesh, with the ions' part from the harmonic modes at Γ. One soft mode can dominate that part in a cell.", "known_error": "These weren't themselves checked against measurements. In 356 oxide cells both constants were a median 2% above those of a method in VASP, whose static constant erred by about 25% against measured oxides. That one was 1.6 to 1.8 times too high for five of nine films with much La or Zr, and only 0.4 to 0.6 of the four highest measured constants, those of Nb₂O₅, SrTa₂O₆, LaLuO₃ and a bismuth borate.", "electronic_dielectric_constant": 5.02, "static_dielectric_constant": 34.3, "mean_born_charges_e": {"Hf": 5.09, "Nb": 5.86, "O": -2.55, "Y": 4.04, "Zr": 5.33}}, "notes_on_the_results": {"remarks": ["1 of the 6 melts showed Bragg peaks at first, and ended amorphous only when cooled again, faster."]}, "run_times": ["r²SCAN+rVV10 relaxation, perturbation theory with a field and Allen–Feldman sums in our DFT code (100 atoms): 582 s on 16 vCPUs (AMD EPYC)."]}